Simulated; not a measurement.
{"formula": "Y3Rh2PdSn3", "space_group": "P-62m", "property": "phonon-limited electrical resistivity", "method": {"name": "Harmonic phonons and their coupling to the electrons by linear response in r²SCAN, without spin–orbit coupling, and then the Boltzmann equation, whose result our own script scales to the converged plasma energy", "program": "dft", "known_error": "In our tests it gave 0.35 to 1.6 times the measured resistivities of 37 compounds, and typically 0.85 times."}, "notes": ["The mesh of phonons stands for a supercell 11 Å wide. The electrons' smearing of 0.4 eV, with which the phonons were calculated, can hide a weak charge-density wave. For the sums over the Fermi surface, the phonons and their coupling were interpolated onto a much denser mesh.", "The resistivity that is given without an axis is the inverse of the conductivity's mean over directions, the mean free path is a mean too, and the plasma energy a root mean square.", "In our tests on 20 superconductors, λ in r²SCAN was typically 1.5 times the value inferred from experiment."], "caution": "Some of these results are doubtful; see the notes after them.", "values": {"resistivity_300K_microohm_cm": 31, "resistivity_by_axis_300K_microohm_cm": {"a": 50, "c": 18}, "resistivity_rise_300K_percent_per_K": 0.35, "resistivity_77K_microohm_cm": 6.2, "resistivity_of_8nm_wire_along_best_of_three_axes_300K_microohm_cm": 26, "current_weighted_mean_free_path_300K_nm": 8.1, "drude_lifetime_300K_fs": 13, "electronic_thermal_conductivity_by_wiedemann_franz_300K_W_per_m_K": 23, "plasma_energy_eV": 3.5, "plasma_energy_by_axis_eV": {"a": 2.6, "c": 4.9}, "root_mean_square_fermi_speed_1e6_m_per_s": 0.51, "states_of_both_spins_at_fermi_level_per_eV_per_atom": 0.39, "electron_phonon_coupling_lambda": 0.31, "transport_electron_phonon_coupling": 0.39, "phonon_energy_below_which_half_of_the_transport_coupling_lies_meV": 12, "phonon_energy_below_which_half_of_the_resistivity_at_77K_lies_meV": 10}, "structure": {"cell": {"a": 7.597, "c": 3.81}, "sites": [["Y", "3f", 0.405, 0, 0], ["Rh", "2d", "1/3", "2/3", 0.5], ["Pd", "1a", 0, 0, 0], ["Sn", "3g", 0.7328, 0, 0.5]], "relaxed_in": "r²SCAN", "starting_structure": "a calculated one from the Open Quantum Materials Database"}, "ground_state": {"method": "r²SCAN", "program": "dft", "energy_above_hull_meV_per_atom": 22, "magnetic_order": "none"}, "notes_on_the_results": {"notes": ["In μΩ cm, the resistivity is 1207 times the transport coupling, λ_tr, over the square of the plasma energy in eV, times 0.98 for how fully 300 K excites the phonons, and times 0.85 for the rest: the current favours the states that scatter least, and the bands change within kT of the Fermi level. The rise with temperature and the value at 77 K are by Ziman's formula, which at 77 K lay 10 to 80% above the full Boltzmann equation in our tests.", "The wire is a square one along c, the best of three directions at right angles, whose walls scatter every electron diffusely. Wires in other directions may differ: in our two tests on cubic metals, they gave up to 7% more in NiAl, and about twice as much in ReO₃.", "The mean free path isn't scaled to the converged plasma energy, and its convergence with the mesh for the Fermi surface wasn't checked. With an eighth of the points on the mesh for the Fermi surface, the resistivity comes out 3% lower, and changes by up to 4% along single directions, and the wire's differs by 5%. The full mesh's density of states is within 3% of the converged one. The phonons' own mesh wasn't refined. At q = (0, 0, 0.5) and q = (0.5, 0, 0.5) in the reciprocal axes of the cell that is given, where a distortion would double the primitive cell, the phonons are merely interpolated, so an instability there could be missed."]}, "run_times": {"this_property": ["r²SCAN single point, 2 runs (9 atoms): 5 s (54 k-points) and 12 s (637 k-points) on 4 vCPUs (AMD EPYC).", "r²SCAN relaxation (9 atoms, 250 k-points, 6 steps): 23 s on 4 vCPUs (AMD EPYC).", "r²SCAN relaxation (9 atoms, 637 k-points, 5 steps): 9 s on 16 vCPUs (AMD EPYC).", "r²SCAN DFPT electron–phonon coupling with its ground state, Boltzmann resistivity and Eliashberg equations (9 atoms, 324 k-points, 12-point q-mesh, 6,144-point fine k- and q-mesh): 14 min on 60 vCPUs (Intel Xeon).", "Together these used 14 vCPU-hours."]}}